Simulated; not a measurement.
{"formula": "Co2FeSi", "space_group": "Fm-3m", "property": "relaxed structure and ground state", "method": {"name": "BEEF-vdW", "program": "VASP 6.6.1", "in_general": "The crystal is relaxed with density functional theory in VASP, a plane-wave PAW code, using BEEF-vdW, a nonlocal van der Waals functional that was trained on molecules, solids and surfaces, with spin. DFT starts from a learned potential's guess (PET-MAD or PET-OMat) where that lies near the starting structure, and from the starting structure too where the guess goes far. A few collinear magnetic orders are tried wherever a moment survives, and the relaxation keeps the starting symmetry unless such an order lowers it. All this is at 0 K, for perfectly ordered crystals, without zero-point energy, spin–orbit coupling or a Hubbard U. VASP gives the energies, forces and stresses, and our own optimiser moves the atoms and the cell, with the stress corrected for the finite cutoff."}, "values": {"volume_Å3_per_atom": 11.27, "density_g_per_cm3": 7.44, "formation_energy_eV_per_atom": -0.348, "band_gap_eV": 0.0, "magnetic_order": "ferromagnetic", "net_spin_moment_μB_per_formula_unit": 5.64, "largest_atomic_spin_moment_μB": 2.88}, "structure": {"cell": {"a": 5.649}, "sites": [["Co", "8c", 0.25, 0.25, 0.25], ["Fe", "4a", 0, 0, 0], ["Si", "4b", 0.5, 0.5, 0.5]], "relaxed_in": "BEEF-vdW", "starting_structure": "a calculated one from the Materials Project", "before_relaxation": {"space_group": "Fm-3m", "cell": {"a": 5.599}, "sites": [["Co", "8c", 0.25, 0.25, 0.25], ["Fe", "4a", 0, 0, 0], ["Si", "4b", 0.5, 0.5, 0.5]]}}, "notes_on_the_results": {"notes": ["Relaxed Co₂FeSi: space group Fm-3m, 4 atoms in the primitive cell, 11.27 Å³ per atom, 7.44 g/cm³", "Neighbours: Co has 4 Fe at 2.45 Å, 4 Si at 2.45 Å and 6 Co at 2.82 Å. Fe has 8 Co at 2.45 Å and 6 Si at 2.82 Å. Si has 8 Co at 2.45 Å and 6 Fe at 2.82 Å. The shortest Fe–Fe distance is 3.99 Å and Si–Si 3.99 Å.", "Formation energy: −0.348 eV per atom, from ferromagnetic hcp Co (space group P6_3/mmc), ferromagnetic bcc Fe (space group Im-3m) and Si (space group Fd-3m).", "Magnetism: ferromagnetic, with a net moment of 5.64 μB per formula unit (μ₀M = 1.459 T). The moments within atomic spheres, whose radii are about 0.4 of each atom's shortest bond and so grow with it, are Co 1.43, Fe 2.88 μB.", "This is the lowest state found from nine collinear starts. On the structure relaxed from parallel spins, rougher runs with fewer k-points give the states these energies in meV per Co or Fe atom, by the share of pairs that are opposed: parallel, 0; 1/4 of Co–Fe at 2.45 Å and 1/3 of Co–Co at 2.82 Å (1.1 μB on Co), +92; 1/4 of Co–Fe at 2.45 Å and half of Co–Co at 2.82 Å (1.0 μB on Co), +106. With each relaxed and with the full k-points, the best other state of short period lies 101 meV per Co or Fe atom higher. An order that turns over less often, as with two layers up and two down, or unevenly, as with one spin in four, lies closer to parallel spins, at +86 meV per Co or Fe atom with the full k-points, but isn't counted as the best other state. The list leaves out further states, from +157 up.", "Band gap (BEEF-vdW): none, so it is a metal. The density of states at the Fermi level, averaged over about 0.1 eV, is 0.54 per eV per atom. Its spin polarisation is 37%, in favour of the minority spin."]}, "run_times": {"this_calculation": ["VASP, BEEF-vdW single point, 10 runs: from 24 s (4 atoms, 5×5×5 k-mesh, spin-polarised, light settings) to 4.8 min (8 atoms, 256 k-points, spin-polarised, light settings) on 16 vCPUs, summing to 18 min.", "VASP, BEEF-vdW single point, 2 runs (16 atoms, spin-polarised): 2.9 min (128 k-points, light settings) and 6.2 min (240 k-points) on 32 vCPUs (Intel Xeon).", "The learned potential PET-OMat, finite-difference Hessian to precondition DFT's relaxation, 5 runs: from 9 s to 13 s (both of those: 4 atoms) on 4 vCPUs (AMD EPYC), summing to 55 s.", "VASP, BEEF-vdW relaxation, 4 runs (spin-polarised): from 98 s (4 atoms, 432 k-points, 3 steps) to 10 min (8 atoms, 216 k-points, 4 steps) on 16 vCPUs, summing to 25 min.", "VASP, BEEF-vdW relaxation (16 atoms, 108 k-points, spin-polarised, 6 steps): 32 min on 32 vCPUs (AMD EPYC).", "VASP, BEEF-vdW single point with band energies (4 atoms, 13×13×13 k-mesh, bands at 96 k-points, spin-polarised): 1.9 min on 16 vCPUs (AMD EPYC).", "Together these used 34 vCPU-hours."]}}